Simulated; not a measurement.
{"formula": "BaMgPtGe2", "space_group": "I-4m2", "property": "electric field gradients and quadrupole couplings", "method": {"name": "r²SCAN", "program": "dft", "known_error": "These runs use's own PAW data, which differ from the ground state's."}, "notes": ["The gradients are for atoms at rest. Vzz is the tensor's principal value of largest size. A coupling is the size of eQVzz/h, for the isotope's tabulated quadrupole moment Q (Stone, IAEA, INDC(NDS)-0833, 2021).", "Spin–orbit coupling is left out, which can move the gradients at and beside Pt. In our tests it moved some heavy elements' by next to nothing, and Bi's in Bi₂Se₃ by over half.", "We haven't compared a gradient at Pt with measurement, so the known error doesn't cover it."], "caution": "Some of these results are doubtful; see the notes after them.", "values": {"sites": {"Ba": {"Vzz_1e21_V_per_m2": 0.6, "asymmetry": 0.0, "isotope": "137Ba", "quadrupole_coupling_size_MHz": 3.43, "highest_NQR_line_MHz": 1.72}, "Mg": {"Vzz_1e21_V_per_m2": -0.12, "asymmetry": 0.0, "isotope": "25Mg", "quadrupole_coupling_size_MHz": 0.601, "highest_NQR_line_MHz": 0.18}, "Pt": {"Vzz_1e21_V_per_m2": 2.94, "asymmetry": 0.0, "Vzz_axis": "along c"}, "Ge": {"Vzz_1e21_V_per_m2": -11.1, "asymmetry": 0.61, "isotope": "73Ge", "quadrupole_coupling_size_MHz": 52.6, "highest_NQR_line_MHz": 8.5}}}, "structure": {"cell": {"a": 4.437, "c": 11.26}, "sites": [["Ba", "2a", 0, 0, 0], ["Mg", "2c", 0, 0.5, 0.25], ["Pt", "2d", 0, 0.5, 0.75], ["Ge", "4e", 0, 0, 0.3776]], "relaxed_in": "r²SCAN", "starting_structure": "a calculated one from the Alexandria database"}, "ground_state": {"method": "r²SCAN", "program": "dft", "energy_above_hull_meV_per_atom": 87, "magnetic_order": "none"}, "notes_on_the_results": {"notes": ["By Löwdin's projections in the DFT code, Pt's d orbitals hold 9.08 electrons, and dxy + dx²−y² − (dxz + dyz)/2 − dz² is +0.06, with z along the axis of Vzz. These counts move charge from anions to cations, so they compare only between sites with like neighbours, and to about 0.03 electron. A positive imbalance makes Vzz more positive, but uneven p orbitals, which aren't counted, often outweigh it.", "The gradient at Pt is what is left of large parts that cancel.", "At Ba, Mg and Ge, a coarser mesh of k-points may change the gradient by up to a quarter, or by 0.04 × 10²¹ V/m² where it is small."]}, "run_times": {"this_property": ["r²SCAN single point with electric field gradients (5 atoms, 4,000 k-points): 36 s on 4 vCPUs (Intel Xeon).", "r²SCAN single point with electric field gradients on a coarser k-mesh as a check (5 atoms, 1,600 k-points): 25 s on 4 vCPUs (Intel Xeon).", "r²SCAN single point (5 atoms, 864 k-points): 15 s on 4 vCPUs (AMD EPYC).", "Together these used 5.1 vCPU-minutes."]}}